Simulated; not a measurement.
{"formula": "Rb2NaCrF6", "space_group": "Fm-3m", "property": "electric field gradients and quadrupole couplings", "method": {"name": "r²SCAN+U (U = 1 eV on Cr)", "program": "dft", "known_error": "In our tests on 74 crystals, none a known magnet or with a U, 83 quadrupole couplings lay typically 10% from the measured ones, but small ones can be far off, and in four salts with nearly degenerate d orbitals Fe's Mössbauer splittings were mostly 1.6 to 3 times too large."}, "notes": ["The gradients are for atoms at rest. Vzz is the tensor's principal value of largest size.", "The gradients are those of the magnetic state, whose order, uneven filling of the orbitals or slight distortion can give a site a gradient or an asymmetry that the structure's symmetry forbids. Where it makes a site's atoms differ, the largest is given.", "The remaining notes are on the crystal's structure and ground state.", "In our tests on five chlorides and bromides, the gap in r²SCAN with a U was up to 1.5 eV too narrow. We have tested no fluoride, whose gap may be several eV too narrow.", "r²SCAN+U can choose the wrong magnetic order, or give one to a crystal that really has none."], "caution": "The crystal's structure or ground state is in some doubt; see the notes after the results.", "structure": {"cell": {"a": 8.398}, "sites": [["Rb", "8c", 0.25, 0.25, 0.25], ["Na", "4a", 0, 0, 0], ["Cr", "4b", 0.5, 0.5, 0.5], ["F", "24e", 0.2712, 0, 0]], "relaxed_in": "r²SCAN+U (U = 1 eV on Cr)", "starting_structure": "a measured one from the Crystallography Open Database"}, "values": {"sites": {"Rb": {"Vzz_1e21_V_per_m2": 0.0}, "Na": {"Vzz_1e21_V_per_m2": 0.0}, "Cr": {"Vzz_1e21_V_per_m2": 0.0}, "F": {"Vzz_1e21_V_per_m2": 7.93, "asymmetry": 0.0, "Vzz_axis": "along ⟨100⟩ (towards a neighbouring Cr)"}}}, "ground_state": {"method": "r²SCAN+U", "program": "dft", "energy_above_hull_meV_per_atom": 0, "magnetic_order": "ferromagnetic", "kind_of_order_is_decided_in_this_method": false}, "notes_on_the_results": {"notes": ["Among the atoms of F, Vzz lies along 3 different directions.", "By Löwdin's projections, F's p orbital along the axis of Vzz holds 1.83 electrons, and the two across it 1.95 each on average. These counts move charge from anions to cations, so they compare only between sites with like neighbours, and to about 0.03 electron. In our tests an imbalance of under 0.2 electron followed the gradient poorly.", "The remaining notes are on the crystal's structure and ground state.", "The magnetic order is undecided, since the lowest states are too close to rank with confidence.", "The gap depends on the order: in r²SCAN+U and on the same k-points, another state, with opposed spins and no net moment, has a gap that is 0.07 eV wider."]}, "run_times": {"this_property": ["r²SCAN+U single point with electric field gradients (10 atoms, 432 k-points, spin-polarised): 13 s on 4 vCPUs (AMD EPYC).", "r²SCAN+U single point (10 atoms, 432 k-points, spin-polarised): 15 s on 4 vCPUs (AMD EPYC).", "Together these used 1.9 vCPU-minutes."]}}